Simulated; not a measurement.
{"formula": "Li4CaAs2", "space_group": "R-3m", "property": "electric field gradients and quadrupole couplings", "method": {"name": "r²SCAN", "program": "dft", "known_error": "In our tests on 74 crystals, 83 quadrupole couplings of various elements lay typically 10% from the measured ones, and within 25% four times in five, though small ones can be far off."}, "notes": ["The gradients are for atoms at rest. Vzz is the tensor's principal value of largest size. A coupling is the size of eQVzz/h, for the isotope's tabulated quadrupole moment Q (Stone, IAEA, INDC(NDS)-0833, 2021). A site's number counts its element's sites in the structure's order.", "The remaining notes are on the crystal's structure and ground state.", "The gap in r²SCAN is typically 20 to 30% too narrow, by our tests."], "structure": {"cell": {"a": 4.34, "c": 23.078}, "sites": [["Li", "6c", 0, 0, 0.1367], ["Li", "6c", 0, 0, 0.4229], ["Ca", "3a", 0, 0, 0], ["As", "6c", 0, 0, 0.2506]], "relaxed_in": "r²SCAN", "starting_structure": "a calculated one, made by putting other elements into a structure from the Materials Project or the Crystallography Open Database and relaxing it with the learned potential PET-OMat"}, "values": {"sites": {"Li1": {"Vzz_1e21_V_per_m2": -0.075, "asymmetry": 0.0, "isotope": "7Li", "quadrupole_coupling_size_MHz": 0.072, "highest_NQR_line_MHz": 0.036}, "Li2": {"Vzz_1e21_V_per_m2": 0.29, "asymmetry": 0.0, "isotope": "7Li", "quadrupole_coupling_size_MHz": 0.276, "highest_NQR_line_MHz": 0.138}, "Ca": {"Vzz_1e21_V_per_m2": -0.55, "asymmetry": 0.0, "isotope": "43Ca", "quadrupole_coupling_size_MHz": 0.545, "highest_NQR_line_MHz": 0.117}, "As": {"Vzz_1e21_V_per_m2": 3.11, "asymmetry": 0.0, "Vzz_axis": "along c (towards a neighbouring Li)", "isotope": "75As", "quadrupole_coupling_size_MHz": 23.4, "highest_NQR_line_MHz": 11.7}}}, "ground_state": {"method": "r²SCAN", "program": "dft", "energy_above_hull_meV_per_atom": 6, "magnetic_order": "none"}, "notes_on_the_results": {"notes": ["By Löwdin's projections, As's p orbital along the axis of Vzz holds 1.57 electrons, and the two across it 1.59 each on average. These counts move charge from anions to cations, so they compare only between sites with like neighbours, and to about 0.03 electron. In our tests an imbalance of under 0.2 electron followed the gradient poorly."]}, "run_times": {"this_property": ["r²SCAN single point with electric field gradients (7 atoms, 338 k-points): 12 s on 4 vCPUs (Intel Xeon).", "r²SCAN single point (7 atoms, 338 k-points): 9 s on 4 vCPUs (Intel Xeon).", "Together these used 84 vCPU-seconds."]}}